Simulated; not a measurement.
{"material": "amorphous Si₆₇La₃₃ oxide", "family": "silicate glasses and oxynitrides", "design": {"base": "Si", "second": "La", "second_percent": 33, "third": null, "third_percent": 0, "fourth": null, "fourth_percent": 0, "nitrogen": 0}, "nominal_atomic_percent": {"La": 11.64, "O": 64.73, "Si": 23.63}, "method": "The learned potential PET-MAD-S 1.6 cooled 6 melts of about 102 atoms (starting temperature 3800 to 4300 K) at 84 to 94 K/ps, with its pressure corrected to DFT's, to 45% of their starting temperature, and then to 300 K in a few ps. r²SCAN+rVV10 then relaxed each glass's atoms and volume at 0 K. Springs kept the hot anions from pairing. So fast a quench leaves more disorder than a real glass has, and the composition may really crystallise or unmix. VASP then calculated the cells in r²SCAN+rVV10 at one k-point, without spin. A cell counts as relaxed if no force is over 0.15 eV/Å. A learned potential proposes how the ions follow a strain or a field, and directions in which it slides are pinned. That can leave one cell's modulus a fifth too high. The moduli are Voigt's averages, an upper bound. Neighbours are counted within 1.32 times the cation's usual distance to its three nearest anions, and their means are over the cations. The mean bond length averages each kind of bond's median. The formation energy is from the elements' crystals and molecules, whose runs had their own cutoff and k-meshes, with no correction. ε∞ and the Born charges are plain r²SCAN's. The spectrum is VASP's r²SCAN+U, with a U of 3 eV on La's 4f shell, in Dudarev's form. It is of independent electrons on a 2×2×2 mesh, with the empty bands raised by HSE06's shift from r²SCAN+U's levels. Tauc's line is fitted where α is 30,000 to 200,000 per cm, and no gap is given where it ends well below the cells' lowest transitions. The index is at 633 nm, from ε∞ in a finite field, with that spectrum's dispersion.", "check_against_measurements": {"summary": "Against measurements on dense films and bulk glasses of oxides and oxynitrides, this method's mean error, and its root-mean-square error in a change, were: density 1% low and 5% (45 cases); Young's modulus 18% low and 21% (29 cases); index 1% high and 3% (34 cases); dielectric constant κ 3% low and 37% (76 cases); Tauc gap 13% low and 23% (31 cases, and 1 with no value). Over amorphous materials of all sorts, they were 1% high and 2% for 50 bond lengths, and 1% high and 13% for 53 coordination numbers. No formation energy or thermal conductivity was compared. Those cases had no U on La, so the Tauc gap and the index with it haven't been compared with measurements.", "properties": {"density": {"bar": "met", "least_change_taken_as_resolved": "12%"}, "Young's modulus": {"bar": "missed, with an error in a change of 21% (23% among films), against a bar of 11% and 64% for predicting no change", "least_change_taken_as_resolved": "26%"}, "refractive index": {"bar": "missed, with an error in a change of 4.1% among films, against a bar of 3.5% and 19% for predicting no change", "least_change_taken_as_resolved": "7%"}, "dielectric constant κ": {"bar": "missed, with an error in a change of 37% (45% among films), against a bar of 15% and 90% for predicting no change", "least_change_taken_as_resolved": "57%"}, "Tauc gap": {"bar": "missed, with an error in a change of 23%, against a bar of 9% and 39% for predicting no change", "least_change_taken_as_resolved": "26%"}, "mean bond length": {"bar": "missed, with an error in a change of 2.7% among films, against a bar of 2% and 22% for predicting no change", "least_change_taken_as_resolved": "4%"}, "mean coordination number": {"bar": "missed, with an error in a change of 13% (15% among films), against a bar of 10% and 69% for predicting no change", "least_change_taken_as_resolved": "17%"}}}, "known_limit": "In the comparison with measurements, five of nine films with much La or Zr had a calculated κ of 1.6 to 1.8 times the measured one, though two of LaLuO₃ had a third too little. So a rise in κ that comes from adding either may not be real.", "density_g_per_cm3": {"mean": 3.91, "standard_error": 0.036, "cells": 6}, "youngs_modulus_gpa": {"mean": 73.095, "standard_error": 2.813, "cells": 6}, "refractive_index": {"mean": 1.704, "standard_error": 0.008, "cells": 4}, "static_dielectric_constant": {"mean": 9.75, "standard_error": 0.335, "cells": 4}, "tauc_gap_ev": {"mean": 6.432, "standard_error": 0.087, "cells": 4}, "mean_coordination": {"mean": 5.051, "standard_error": 0.017, "cells": 6}, "mean_bond_length_angstrom": {"mean": 2.049, "standard_error": 0.003, "cells": 6}, "formation_energy_ev_per_atom": {"mean": -3.262, "standard_error": 0.008, "cells": 6}, "reuss_lower_bound_on_youngs_modulus_gpa": 63.458, "neighbours": {"La": {"O": {"number": 7.153, "median_distance_angstrom": 2.522}}, "O": {"La": {"number": 1.301, "median_distance_angstrom": 2.522}, "Si": {"number": 1.455, "median_distance_angstrom": 1.627}}, "Si": {"O": {"number": 4.0, "median_distance_angstrom": 1.627}}}, "spectrum": {"note": "Near and below the gap it includes the defect states that so fast a quench leaves.", "photon_energy_ev": [5.4, 5.9, 6.4, 6.9, 7.4, 7.9, 8.4, 8.9, 9.4], "epsilon_2": [0.0, 0.002, 0.031, 0.156, 0.502, 1.124, 1.999, 2.496, 2.66]}, "notes_on_the_results": {"remarks": ["HSE06's highest filled and lowest empty levels at Γ, which may be a defect's, lie 5.53, 5.76, 6.04, 5.88 eV apart in the cells. It puts the six levels on each side of the gap 1.17 eV further apart, on average, than r²SCAN+U does.", "Tauc's line is fitted to the cells' mean r²SCAN+U spectrum of independent electrons, raised by that much, where α is 30,000 to 200,000 cm⁻¹. α first reaches 10,000 cm⁻¹ at 6.55 eV and 100,000 cm⁻¹ at 7.45 eV.", "The cells' own indices are 1.691, 1.723, 1.711, 1.690, and those cells' mean density is 3.882 g/cm³."]}, "run_times": ["melt and quench on the learned potential PET-MAD-S 1.6 (with VASP's single points, to correct its pressure), 6 runs (102 atoms): 5,631 to 14,073 s each on 4 vCPUs (AMD EPYC).", "r²SCAN+rVV10 relaxation in VASP, 6 runs (102 atoms): 323 to 3,874 s each on 16 vCPUs (AMD EPYC, Intel Xeon).", "r²SCAN response to a field in VASP, 4 runs (102 atoms): 1,627 to 2,665 s each on 16 vCPUs (AMD EPYC, Intel Xeon).", "r²SCAN+rVV10 force constants in VASP, 4 runs (102 atoms): 712 to 2,065 s each on 16 vCPUs (AMD EPYC, Intel Xeon).", "r²SCAN+rVV10 elastic constants in VASP, 6 runs (102 atoms): 995 to 2,264 s each on 16 vCPUs (AMD EPYC, Intel Xeon).", "HSE06 levels in VASP, 4 runs (102 atoms): 183 to 311 s each on 16 vCPUs (AMD EPYC).", "r²SCAN response to a field in VASP (again, by damped steps, as the Born charges had missed their sum rule) (102 atoms): 2,260 s on 16 vCPUs (AMD EPYC).", "r²SCAN+U levels in VASP, 4 runs (102 atoms): 168 to 347 s each on 4 vCPUs (AMD EPYC, Intel Xeon).", "r²SCAN+U optical spectrum in VASP, 4 runs (102 atoms): 634 to 1,648 s each on 16 vCPUs (AMD EPYC, Intel Xeon)."]}